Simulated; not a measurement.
{"film": "amorphous Ga–Zn oxide (Ga:Zn = 1:5)", "defect": "an oxygen vacancy", "method": "Plane-wave PAW DFT in VASP 6.6.1, with the potentials In_d, Ga_d_GW, Zn, O and H, at 450 eV, in a periodic amorphous cell of about 72 metal atoms, made self-consistent at the one k-point (¼, ¼, ¼). Each run begins with a rough one in PBEsol, which in a charged cell gives a BRMIX warning, as it starts from neutral atoms. Every run is a single point at a structure that r²SCAN relaxed in our DFT code, in a cell that a learned potential had quenched. A defect's structure is a minimum from a search about one site. It needn't be the lowest there, nor its charge the stable one. The cell has one defect for about 100 O, and a uniform background cancels any charge. Its O are matched to the perfect film's by the least movement, which also names any vacant site, and a distance from the defect is from the nearest of that site and its H. r²SCAN and LAK are meta-GGAs, and HSE06 is a screened hybrid. A quadrupole coupling, as NMR sees it, is C_Q = eQV_zz/h, where V_zz is the largest principal value in size of the electric field gradient at the nucleus, with the atoms at rest and no spin. η is that tensor's asymmetry, from 0 to 1, and near 1 the sign of C_Q means little. Q is 2.85783 for ²H, −25.58 for ¹⁷O, 772 for ¹¹⁵In, 107 for ⁷¹Ga and 122 for ⁶⁷Zn, in mb (Pyykkö, Mol. Phys. 116, 1328, 2018), the last good to 8%. The cores are frozen, so their polarisation is left out. The atoms described are any H, any hydroxyl's O, the nearest metal to any H on metal and, where electrons are trapped, the nearby metal or pair of metals whose spheres gain most s electrons in r²SCAN. Beside an H, those must also match the metals that hold the electrons in our DFT code. If that leaves no O or no metal, the most changed one is added, which is that within 4 Å whose 1s level the defect moves most, up or down. In, Ga and Zn count as bonded to O within 2.65, 2.35 and 2.5 Å, and to H within 2.45, 2.2 and 2.25, and H to O within 1.3.", "film's_making": "The film is modelled by 7 cubic, periodic and stoichiometric cells of 150 atoms, with no surface and no hydrogen of their own. A learned potential cooled each from a melt, at 30 K/ps from 1,900 to 700 K, at no pressure. Most compositions were cooled more slowly, but those like this one then tend to crystallise. 1 more of this film's cells was dropped for beginning to crystallise. r²SCAN relaxed the cells to zero pressure, though a cube keeps a shear stress of about 1 GPa, and aged them: it put a vacancy (neutral, and +2) or a proton at each O, or a hydride beside each metal atom, relaxed, undid that and relaxed again, and kept any form that was over 0.04 eV lower with no O–O or metal–metal bond. A wider search can still find lower ones. A sputtered or ALD film isn't made so, and its structure may differ.", "known_errors": "Against PySCF's r²SCAN with all electrons in 11 small molecules, the gradients at In, Ga and Zn were on average 10 to 12% too small with the usual potentials, and 2 to 4% with semicore ones, which free the next s and p shells. With either they were about 4% too small at O, and 3% too large at H. In four cells of amorphous InGaZnO₄, semicore potentials raised In's by 10%, Ga's by 9% and Zn's by 4%. No value here is corrected for that. In five defects' cells with the usual potentials, a cutoff of 600 eV or four k-points moved an element's in r²SCAN by under 1% on average. No larger cell was tried, and no second code has repeated a film.", "lab_check": "Against seven measured couplings of Zn, Ga and O in crystalline oxides and hydroxides, r²SCAN's median miss was 20%, which misses our bar of 15%, LAK's 20% and HSE06's 18%. r²SCAN's were 20 to 26% too small at three Ga, 43% at the one Zn, and up to 17% too large at three O. With semicore potentials, which we tried afterwards, its median miss was 18%. We found none at In or H, or in a film.", "series": "Quadrupole couplings: oxygen vacancies in amorphous Ga–Zn oxide (Ga:Zn = 1:5)", "cell": {"name": "cell 2, site 142", "atoms_with_no_defect": "Ga12 Zn60 O78", "side_Å": 12.43, "film's_density_g/cm³": 5.27}, "charge": "0", "metals_about_the_vacant_site_in_the_perfect_film": "Zn4", "atoms_within_4_Å_of_the_defect_or_described_below,_by_their_numbers_in_this_cell,_xyz_in_Å": "the vacant site: 0.00 0.00 0.00; Zn 29: 0.07 1.20 -1.04; Zn 21: -1.53 0.24 0.70; Zn 36: 1.30 -0.61 0.96; Zn 55: 0.01 -1.53 -1.16; O 143: 1.67 -2.19 -0.33; O 125: -1.50 -0.35 2.56; O 87: -1.47 -2.59 -0.57; O 114: 1.52 1.19 -2.36; O 121: -3.07 -0.27 -0.45; O 134: 0.08 3.09 -0.49; O 102: 1.05 -2.13 2.20; O 112: -1.32 1.25 -2.69; O 78: 2.90 0.14 1.73; O 110: -2.50 2.00 1.48; O 104: -0.10 -1.70 -3.12; Zn 60: -1.30 1.60 3.09; Zn 70: -1.18 3.40 1.05; Zn 30: -3.02 1.40 -1.77; Zn 19: -0.41 -1.83 3.27; O 95: 0.06 2.88 2.52; Zn 38: 2.82 1.97 1.69; Zn 40: 1.44 -0.48 -3.53; Ga 7: -3.01 -2.03 -1.29; Ga 1: 1.59 -3.46 1.09", "nuclei": [{"nucleus": "¹⁷O of atom 143", "is": "the most changed O within 4 Å", "neighbours_(and_how_many_O_each_metal_has)": "Ga at 1.91 Å (4 O), Zn at 1.92 Å (4 O), Zn at 1.97 Å (3 O), Zn at 2.06 Å (3 O)", "from_the_defect_Å": 2.77, "in_the_perfect_film": "Ga at 1.89 Å (4 O), Zn at 1.91 Å (4 O), Zn at 1.98 Å (4 O), Zn at 2.08 Å (4 O)", "moved_from_there_Å": 0.09, "in_the_perfect_film_in_r²SCAN": {"C_Q_MHz": -2.23, "η": 0.73}, "C_Q_MHz": {"r²SCAN": -3.61, "LAK": -3.42, "HSE06": -3.7}, "η": {"r²SCAN": 0.53, "LAK": 0.5, "HSE06": 0.57}}, {"nucleus": "⁶⁷Zn of atom 29", "is": "a metal with a share of the trapped electrons", "neighbours": "O at 1.95, 1.97 and 2.16 Å; nearest metal Zn at 2.55 Å", "from_the_defect_Å": 1.59, "in_the_perfect_film": "O at 1.91, 1.93, 1.95 and 2.05 Å; nearest metal Zn at 2.67 Å", "moved_from_there_Å": 0.35, "s_electrons_gained_in_r²SCAN": 0.05, "in_the_perfect_film_in_r²SCAN": {"C_Q_MHz": 17.2, "η": 0.19}, "C_Q_MHz": {"r²SCAN": 18.1, "LAK": 18.7, "HSE06": 19.1}, "η": {"r²SCAN": 0.29, "LAK": 0.29, "HSE06": 0.3}}], "other_atoms_within_4_Å": {"columns": "the atom (and its neighbours), its distance from the defect in Å, C_Q in MHz in the perfect film in r²SCAN, the same here in r²SCAN, LAK and HSE06, and η here in r²SCAN", "rows": ["Zn 21 (3 O, was 4 O) 1.70 22.2 15.7 16.6 16.6 0.96", "Zn 36 (3 O, was 4 O) 1.73 27.0 18.1 18.5 18.7 0.77", "Zn 55 (3 O, was 4 O) 1.92 14.7 20.6 20.5 20.7 0.35", "O 125 (Zn4) 2.99 1.78 -2.25 -2.09 -2.31 0.45", "O 87 (GaZn2) 3.03 -3.60 3.44 3.16 3.59 0.88", "O 114 (Zn4) 3.05 -2.26 -1.90 -1.82 -1.96 0.76", "O 121 (Ga2Zn2) 3.12 2.46 2.32 2.24 2.41 0.62", "O 134 (Zn4) 3.13 -1.61 -2.05 -1.90 -2.09 0.91", "O 102 (GaZn2) 3.24 4.03 4.05 3.78 4.22 0.87", "O 112 (Zn4) 3.25 5.17 4.62 4.31 4.82 0.54", "O 78 (Zn4) 3.38 1.48 -1.90 -1.77 -1.92 0.90", "O 110 (Zn4) 3.52 -2.90 -3.19 -3.05 -3.24 0.45", "O 104 (GaZn3) 3.56 -2.79 -3.03 -2.88 -3.13 0.66", "Zn 60 (4 O) 3.71 31.0 30.2 30.7 30.6 0.45", "Zn 70 (4 O) 3.75 -15.6 -15.2 -15.5 -16.0 0.73", "Zn 30 (4 O) 3.77 -31.7 -34.4 -34.8 -36.2 0.81", "Zn 19 (4 O) 3.77 -25.7 -24.9 25.1 -26.1 0.98", "O 95 (GaZn2) 3.83 -4.41 -4.37 -4.02 -4.57 0.70", "Zn 38 (3 O) 3.83 58.9 58.7 59.4 59.2 0.29", "Zn 40 (4 O) 3.84 22.6 20.6 21.0 20.8 0.80", "Ga 7 (4 O) 3.85 29.7 29.9 29.9 31.0 0.63", "Ga 1 (4 O) 3.96 21.0 23.5 23.6 24.3 0.44"]}, "run_times": ["r²SCAN ground state, with core levels and field gradients, in VASP, 2 runs (149 to 150 atoms): 428 to 541 s each on 16 vCPUs (AMD EPYC, Intel Xeon).", "LAK ground state, with core levels and field gradients, in VASP (149 atoms): 487 s on 16 vCPUs (AMD EPYC).", "HSE06 ground state, with core levels and field gradients, in VASP (149 atoms): 2,109 s on 16 vCPUs (AMD EPYC)."]}